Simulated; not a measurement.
{"subject": "Diffusion of one Cr adatom on monolayer h-BN", "series": ["Adatoms on monolayer h-BN, in which the adatom changes", "Cr adatoms on free-standing monolayers, in which the monolayer changes"], "substrate": "The cell has B₂₅N₂₅ and one adatom, in 12.50 × 12.50 Å at 60°, and is 15.5 Å high. The sheet is free-standing, with no atom held, and its unstrained r²SCAN+rVV10 lattice constant is 2.499 Å. The clean slab was relaxed in each semilocal method, also from one random shake, which found nothing lower by over 0.02 eV.", "method": {"r²SCAN+rVV10": "Plane-wave PAW in the DFT code, with a cutoff of 510 eV (the middle of a smooth one), 2 × 2 k-points centred on Γ, Gaussian smearing of 0.01 eV extrapolated to zero, and a dipole correction. Spin is collinear, with a free moment. Each site and saddle is converged to 0.03 eV/Å on DFT's own forces, and each saddle's DFT curvature along its path is negative or nearly zero, unless a doubt says otherwise. Forces had an SCF tolerance of 1e-6 eV an atom, which is looser than the default. Each energy had the default, and the program's search for lower electronic states.", "rev-vdW-DF2": "Converged in the same way at its own lattice constant (+0.4%), with a cutoff of 510 eV. r²SCAN+rVV10's points didn't give its barriers, so it had a search of its own, from those paths.", "PBEsol": "Converged in the same way at its own lattice constant (+0.2%), with a cutoff of 510 eV. r²SCAN+rVV10's points didn't give its barriers, so it had a search of its own, from those paths.", "HSE06+D3(BJ)": "Single points on r²SCAN+rVV10's structures, at 510 eV, with the search for lower electronic states. D3 has its published weights, under which its coefficients can jump along a path, so the barriers are HSE06's without it. Only each route's highest saddle was repeated.", "search": "The learned potential PET-OMat-S v1.0.0 and then PET-OMAD-S v1.0.0, corrected to this case's 199 r²SCAN+rVV10 points, proposed the structures. From 6 unlike places it found 6 sites and traced 5 paths between sites. Exchange with the surface's atoms isn't covered. Every energy here is DFT's, but which sites a saddle joins, and the stability of each point in other directions, rest on that corrected potential.", "left_out": "The energies have no zero-point or thermal part, and no spin–orbit coupling. The cell is neutral, and the surface has no defects but those named."}, "known_errors": ["Against 87 measured barriers on flat faces, mostly of metals, r²SCAN+rVV10's median error is 26% (0.08 eV), more often too high than too low, which misses our mark of 20%. Between cases that share an adatom or a substrate and differ by over 0.1 eV, it has the right order in 169 of 186 pairs, with a mean error of 47% of the mean difference. The measurements have errors too, and those of different laboratories sometimes differ severalfold. Only 9 of them aren't on metals (Ge(001), Si(001), TiO2(110), graphene), and there the median error is 31% (0.09 eV), or 26% in PBEsol.", "Against 26 measured adsorption energies of metal atoms, nearly all on metals, r²SCAN+rVV10's median error is 26% (0.53 eV; always guessing the measured median gives 15%), and it binds too strongly in 21. That misses our mark of 10%.", "A harder search from other starts, begun on another potential, was made for 10 random cases of this sort. It changed 1 of 8 barriers by over 0.03 eV (+0.03 eV), and 1 more had a value in only one of the searches. Rearranged structures are only met by chance, and it met one over 0.1 eV below the usual search's lowest in none of those cases. In one its lowest site was 0.4 eV (15%) higher.", "In 5 random cases on sheets, a wider cell changed barriers by a mean of 0.01 eV (2% of their mean size) and at most 0.02 eV, and adsorption energies by a mean of 0.03 eV (1% of their mean size) and at most 0.08 eV. In 1 case the larger cell gave no barrier."], "meanings": "An adsorption energy is from the clean slab and the free atom, and is negative where the atom binds. A barrier for hopping is the highest saddle on the lowest route that was found from the adatom's lowest site to a copy of it, less that site's energy. A structure counts as rearranged, and not as a site, if an atom of the slab has left its place, or if the adatom lies over 2 Å below where it would touch the slab from above (by covalent radii).", "doubts": ["Some of these results are doubtful; see the notes after them."], "energies_eV": {"barrier for hopping, in the easiest direction": {"r²SCAN+rVV10": 0.022, "rev-vdW-DF2": 0.012, "PBEsol": 0.029, "HSE06": 0.007}, "adsorption energy": {"r²SCAN+rVV10": -0.255, "rev-vdW-DF2": -0.246, "PBEsol": -0.204, "HSE06+D3(BJ)": -0.337}}, "agreement_between_methods": ["The barrier for hopping spans 0.022 eV among these 4 methods, or 126% of their mean size.", "The adsorption energy spans 0.133 eV among these 4 methods, or 51% of their mean size.", "They agree on the sign of each energy that more than one of them gives."], "rates_per_second": {"about": "At 25, 100, 250 and 400 °C, for crossing one copy of that saddle from the site that its barrier counts from, by transition-state theory with no tunnelling or recrossing. The prefactors haven't been checked against measurements, and an error of 0.1 eV in a barrier changes a rate 49-fold at 25 °C and 5.6-fold at 400 °C.", "hopping, in the easiest direction": {"prefactor": "6.2e12, 7.8e12, 1.1e13, 1.4e13 (assumed to be kT/h, so these rates may be tenfold off or more)", "note": "The barrier is under 3 kT from 25 °C in r²SCAN+rVV10, rev-vdW-DF2, PBEsol and HSE06. The motion is then no longer by separate hops, and the rate is only a scale.", "r²SCAN+rVV10": "2.6e12, 3.9e12, 6.7e12, 9.6e12", "rev-vdW-DF2": "3.9e12, 5.4e12, 8.4e12, 1.1e13", "PBEsol": "2.0e12, 3.2e12, 5.7e12, 8.5e12", "HSE06": "4.7e12, 6.3e12, 9.3e12, 1.2e13", "fastest_over_slowest": "2.4, 2, 1.6, 1.5"}}, "routes_in_r²SCAN+rVV10": {"barrier for hopping, in the easiest direction": "Routes of this height span the whole plane. On the corrected potential one of them has 6 moves, of 0.4, 0.8, 0.5, 0.5, 0.8 and 0.4 Å, and advances by (-1.2, 2.2) Å."}, "sites_and_saddles_in_r²SCAN+rVV10": {"lowest site": {"place": "the site above N", "nearest_neighbours_A": "1 N at 2.64, 3 B at 3.02", "height_over_the_clean_slab's_outermost_atom_A": 2.66, "most_displaced_atom_of_the_slab": "N, by 0.02 Å", "adatom's_Bader_charge_e": 0.1, "adatom's_Hirshfeld_moment_muB": 5.65, "cell's_moment_muB": 6.0, "highest_filled_and_lowest_empty_level_at_the_sampled_k_points_from_the_vacuum_eV": {"r²SCAN+rVV10": [-3.8, -1.58], "HSE06+D3(BJ)": [-4.15, -1.68]}, "atoms_around_the_adatom_A": "Cr 0.00 0.00 0.00; N -0.01 0.00 -2.64; B 1.25 -0.73 -2.65; B -0.01 1.45 -2.65; B -1.26 -0.73 -2.65; N 2.49 0.00 -2.66; N 1.24 2.16 -2.66; N 1.24 -2.17 -2.66; N -1.26 2.16 -2.66; N -1.26 -2.17 -2.66; N -2.51 0.00 -2.66; B 2.49 1.44 -2.66; B -0.01 -2.89 -2.66; B -2.51 1.44 -2.66"}, "saddle of the hop": {"energy_over_the_lowest_site_eV": 0.022, "place": "0.2 Å from a hexagon's centre", "nearest_neighbours_A": "1 N at 2.99, 1 B at 3.00, 1 B at 3.07, 1 N at 3.08, 1 N at 3.15, 1 B at 3.16", "height_over_the_clean_slab's_outermost_atom_A": 2.7, "most_displaced_atom_of_the_slab": "N, by 0.01 Å", "adatom's_Bader_charge_e": 0.1, "adatom's_Hirshfeld_moment_muB": 5.67, "cell's_moment_muB": 6.0, "highest_filled_and_lowest_empty_level_at_the_sampled_k_points_from_the_vacuum_eV": {"r²SCAN+rVV10": [-3.93, -1.54], "HSE06+D3(BJ)": [-4.25, -1.64]}, "adatom's_rough_share_of_the_motion_along_the_path": 0.97, "atoms_around_the_adatom_A": "Cr 0.00 0.00 0.00; N -1.06 -0.71 -2.71; B -1.07 0.74 -2.71; B 0.19 -1.43 -2.71; N 0.19 1.46 -2.71; N 1.44 -0.71 -2.71; B 1.44 0.74 -2.71; B -2.32 -1.43 -2.71; N -2.31 1.46 -2.71; N 0.19 -2.87 -2.71; B 0.19 2.91 -2.70; B 2.69 -1.43 -2.70; N 2.69 1.46 -2.71"}, "other site 1": {"energy_over_the_lowest_site_eV": 0.006, "place": "0.3 Å from a bond's middle", "nearest_neighbours_A": "1 N at 2.67, 1 B at 2.83, 1 B at 3.09, 1 B at 3.21", "height_over_the_clean_slab's_outermost_atom_A": 2.64, "most_displaced_atom_of_the_slab": "N, by 0.01 Å", "adatom's_Bader_charge_e": 0.11, "adatom's_Hirshfeld_moment_muB": 5.64, "cell's_moment_muB": 6.0, "highest_filled_and_lowest_empty_level_at_the_sampled_k_points_from_the_vacuum_eV": {"r²SCAN+rVV10": [-3.82, -1.57]}, "atoms_around_the_adatom_A": "Cr 0.00 0.00 0.00; N 0.15 -0.44 -2.63; B 0.15 1.01 -2.64; B -1.11 -1.17 -2.64; B 1.40 -1.17 -2.64; N -1.11 1.73 -2.66; N 1.40 1.73 -2.66; N -2.36 -0.44 -2.65; B -2.36 1.00 -2.65; N 2.65 -0.44 -2.65; N -1.10 -2.61 -2.64; B 2.65 1.00 -2.65; N 1.40 -2.61 -2.64"}, "other site 2": {"energy_over_the_lowest_site_eV": 0.017, "place": "0.2 Å from a bond's middle", "nearest_neighbours_A": "1 B at 2.80, 1 N at 2.88", "height_over_the_clean_slab's_outermost_atom_A": 2.73, "most_displaced_atom_of_the_slab": "N, by 0.02 Å", "adatom's_Bader_charge_e": 0.1, "adatom's_Hirshfeld_moment_muB": 5.68, "cell's_moment_muB": 6.0, "highest_filled_and_lowest_empty_level_at_the_sampled_k_points_from_the_vacuum_eV": {"r²SCAN+rVV10": [-3.9, -1.53]}, "atoms_around_the_adatom_A": "Cr 0.00 0.00 0.00; B -0.50 -0.23 -2.74; N 0.75 0.49 -2.74; N -0.50 -1.68 -2.75; N -1.75 0.49 -2.75; B 2.01 -0.23 -2.74; B 0.75 1.94 -2.74; B 0.75 -2.40 -2.75; N 2.00 -1.67 -2.75; B -1.75 1.94 -2.75; N -0.50 2.66 -2.75; B -1.75 -2.40 -2.73; B -3.00 -0.23 -2.74"}}, "in_the_other_searches": {"rev-vdW-DF2": {"lowest site": {"place": "the site above N", "nearest_neighbours_A": "1 N at 2.65, 1 B at 3.02, 2 B at 3.04", "size_of_the_adatom's_moment_muB": 5.62}, "saddle of the easiest hop": {"place": "0.2 Å from the site above B", "nearest_neighbours_A": "1 B at 2.82, 1 N at 3.11, 1 N at 3.19", "size_of_the_adatom's_moment_muB": 5.67}}, "PBEsol": {"lowest site": {"place": "the site above N", "nearest_neighbours_A": "1 N at 2.44, 1 B at 2.84, 2 B at 2.85", "size_of_the_adatom's_moment_muB": 5.52}, "saddle of the easiest hop": {"place": "0.5 Å from a hexagon's centre", "nearest_neighbours_A": "1 B at 2.63, 2 N at 2.79, 2 B at 3.05", "size_of_the_adatom's_moment_muB": 5.53}}}, "clean_surface": {"band_edges_on_a_Γ_centred_3x3_mesh_from_the_vacuum_eV": {"r²SCAN+rVV10": [-6.04, -0.84], "HSE06+D3(BJ)": [-6.57, -0.9]}, "the_same_at_the_k_points_of_the_adatom's_runs,_which_can_miss_the_edges": {"r²SCAN+rVV10": [-6.23, -0.84], "HSE06+D3(BJ)": [-6.77, -0.9]}}, "free_atom": {"moment_muB": {"r²SCAN+rVV10": 6.0, "rev-vdW-DF2": 6.0, "PBEsol": 6.0, "HSE06+D3(BJ)": 6.0}}, "notes_on_the_results": {"doubts": ["The search in r²SCAN+rVV10 and PBEsol ended with a site or path that DFT hadn't converged and that might change a barrier.", "In PBEsol the routes are those of an earlier round of the search. The last round's corrected potential lost one of them, or put its site or top at a point that DFT hadn't converged, within 0.1 eV."]}, "run_times": ["r²SCAN+rVV10 scan of a sheet's lattice constant in the DFT code (2 atoms): 7 s on 8 vCPUs (AMD EPYC).", "r²SCAN+rVV10 relaxation of a clean slab (50 atoms): 38 s on 16 vCPUs (AMD EPYC).", "search for sites and paths on the learned potential PET-OMat-S v1.0.0 (51 atoms): 78 s on 8 vCPUs (AMD EPYC).", "r²SCAN+rVV10 single points that steer the search in the DFT code, 6 runs (51 atoms): 10 to 13 s each on one H100.", "search for sites and paths on the learned potential PET-OMat-S v1.0.0, corrected to the DFT points so far, 4 runs (51 atoms): 100 to 363 s each on 8 vCPUs (AMD EPYC, Intel Xeon).", "r²SCAN+rVV10 points that settle a minimum, and its search for lower states, in the DFT code, 11 runs (51 atoms): 25 to 75 s each on one H100.", "r²SCAN+rVV10 points that settle a saddle, and its search for lower states, in the DFT code, 12 runs (51 atoms): 28 to 176 s each on one H100.", "search for sites and paths on the learned potential PET-OMAD-S v1.0.0, corrected to the DFT points so far, 26 runs (51 atoms): 88 to 460 s each on 8 vCPUs (AMD EPYC, Intel Xeon).", "r²SCAN+rVV10 single point of a clean slab, with the search for lower states, in the DFT code (50 atoms): 35 s on 16 vCPUs (AMD EPYC).", "r²SCAN+rVV10 states of a free atom in the DFT code (1 atoms): 31 s on 8 vCPUs (AMD EPYC).", "r²SCAN+rVV10 single point of a clean slab, for its band edges, in the DFT code (50 atoms): 6 s on one H200.", "r²SCAN+rVV10 single points for the adatom's vibrations in the DFT code, 2 runs (51 atoms): 24 to 26 s each on one H100.", "rev-vdW-DF2 scan of a sheet's lattice constant in the DFT code (2 atoms): 8 s on 8 vCPUs (AMD EPYC).", "rev-vdW-DF2 relaxation of a clean slab, 2 runs (50 atoms): 7 to 60 s each on 16 vCPUs (AMD EPYC).", "rev-vdW-DF2 single point of a clean slab, with the search for lower states, in the DFT code (50 atoms): 23 s on 16 vCPUs (AMD EPYC).", "rev-vdW-DF2 states of a free atom in the DFT code (1 atoms): 26 s on 8 vCPUs (AMD EPYC).", "rev-vdW-DF2 points that settle a minimum, and its search for lower states, in the DFT code, 10 runs (51 atoms): 21 to 57 s each on one H100.", "rev-vdW-DF2 points that settle a saddle, and its search for lower states, in the DFT code, 9 runs (51 atoms): 56 to 103 s each on one H100.", "rev-vdW-DF2 single points that steer the search in the DFT code, 2 runs (51 atoms): 10 to 12 s each on one H100.", "PBEsol scan of a sheet's lattice constant in the DFT code (2 atoms): 7 s on 8 vCPUs (AMD EPYC).", "PBEsol relaxation of a clean slab, 2 runs (50 atoms): 7 to 28 s each on 16 vCPUs (AMD EPYC).", "PBEsol single point of a clean slab, with the search for lower states, in the DFT code (50 atoms): 20 s on 16 vCPUs (AMD EPYC).", "PBEsol states of a free atom in the DFT code (1 atoms): 13 s on 8 vCPUs (AMD EPYC).", "PBEsol points that settle a minimum, and its search for lower states, in the DFT code, 9 runs (51 atoms): 33 to 47 s each on one H100.", "PBEsol points that settle a saddle, and its search for lower states, in the DFT code, 9 runs (51 atoms): 28 to 122 s each on one H100.", "PBEsol single points that steer the search in the DFT code (51 atoms): 17 s on one H100.", "HSE06+D3(BJ) single point of a clean slab, with the search for lower states, in the DFT code (50 atoms): 27 s on one H200.", "HSE06+D3(BJ) states of a free atom in the DFT code (1 atoms): 27 s on 8 vCPUs (AMD EPYC).", "HSE06+D3(BJ) single point of a clean slab, for its band edges, in the DFT code (50 atoms): 14 s on one H200.", "HSE06+D3(BJ) single points, with the search for lower states, in the DFT code (51 atoms): 37 s on one H100."]}